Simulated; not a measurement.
{"formula": "Sb2Se3", "space_group": "Pnma", "property": "a dopant's or impurity's charge states, levels and formation energy", "of": {"defect": "Ce on Sb's site", "site": ["Sb", "4c", 0.0304, 0.25, 0.171]}, "series": ["Guests on Sb's site in Sb2Se3 (Pnma)", "Ce on Sb's site in different crystals"], "results": {"r²SCAN+rVV10": {"method": {"name": "r²SCAN+rVV10 supercell at one k-point, searched from several starting structures in PBEsol, corrected for its size, and set against HSE06's band edges, with the energies of the states that are stable or nearly so from a larger supercell of 120 atoms at four k-points", "program": "VASP 6.6.1 for the supercells and the alignment of the band edges, and our DFT code for the host's permittivities, gap in HSE06 and competing phases, with our own scripts for the search, the relaxations and the size correction", "known_error": "Levels of a 4f shell weren't checked against measurement. In r²SCAN, Eu's lay 1.1 and 2.9 eV nearer the valence band, in two crystals, than an empirical model of spectra puts them. Formation energies were checked only for 8 interstitial 3d metals in Si, and were 0.43 eV (16%) from measured ones on average, and mostly too low.", "formation_energies": "They are VASP's, all lowered by 0.03 eV, which is our DFT code's difference from it on single points at a charge of 0, each with its own elements. That is because VASP's PAW files here are lighter."}, "values": {"host_band_gap_in_HSE06_eV": 1.41, "stable_charges": [1, 0, -2], "transition_levels": [{"charges": "+1/0", "above_valence_band_eV": 0.42, "below_conduction_band_eV": 1.0}, {"charges": "0/-2", "above_valence_band_eV": 1.32, "below_conduction_band_eV": 0.09}], "formation_energy_with_fermi_level_at_valence_band_top_eV": {"+1": -5.04, "0": -4.63, "-1": -3.02, "-2": -1.99}, "formation_energy_with_fermi_level_in_mid_gap_eV": -4.63, "growth_for_these_energies": {"chemical_potentials_from_elements_at_0_K_eV": {"Ce": 0.0, "Sb": 0.0}}, "unpaired_electrons": {"+1": 0, "0": 1, "-2": 1}, "capture_of_a_carrier": {"check_of_the_relaxation_energy": {"method": "r²SCAN+rVV10 in VASP, on its own structures, corrected for each cell's size", "in_the_first_supercell_at_one_k_point_eV": 0.24, "in_120_atoms_with_four_k_points_eV": 0.26}, "charge_before": 1, "captures": "electron", "zero_phonon_line_eV": 1.0, "relaxation_energy_eV": 0.24, "mean_phonon_energy_meV": 20, "huang_rhys_factor": 12.0, "classical_barrier_to_nonradiative_capture_eV": 0.62, "emission_peak_if_radiative_eV": 0.76, "emission_width_at_300_K_eV": 0.27}}, "bader_charges": {"method": "Bader's partition of r²SCAN+rVV10's density in our DFT code, on VASP's structures and spins, in units of e. They are usually much smaller than formal charges.", "by_the_cell's_charge": {"+1": {"guest": 1.85, "atom_that_it_replaces": 1.01, "nearest_neighbours": [{"element": "Se", "count": 7, "mean_charge": -0.75, "in_the_perfect_crystal": -0.67}]}, "0": {"guest": 1.8, "atom_that_it_replaces": 1.01, "nearest_neighbours": [{"element": "Se", "count": 7, "mean_charge": -0.79, "in_the_perfect_crystal": -0.67}]}, "−2": {"guest": 1.75, "atom_that_it_replaces": 1.01, "nearest_neighbours": [{"element": "Se", "count": 7, "mean_charge": -0.8, "in_the_perfect_crystal": -0.67}]}}}, "second_code": {"method": "Our DFT code repeated the stable states in r²SCAN+rVV10 as single points on VASP's structures and spins, with its own PAW files and its own energies of the elements. It then searched each for a lower electronic state, with the spin free and the atoms held. The structures, the band edges, any change in a larger supercell and any hydrogen-like estimate are taken from the first calculation, so those aren't checked.", "levels_above_valence_band": {"(+1/0)": {"VASP_eV": 0.42, "dft_eV": 0.38, "difference_as_percent_of_the_gap": -2.7}, "(0/−2)": {"VASP_eV": 1.32, "dft_eV": 1.33, "difference_as_percent_of_the_gap": 1.0}}, "formation_energy_from_the_elements_in_mid_gap": {"VASP_eV": -4.6, "dft_eV": -4.63, "difference_as_percent": -0.6}, "search_by_charge": {"+1": "It found no state more than 0.05 eV lower.", "0": "It found no state more than 0.05 eV lower.", "−2": "It found no state more than 0.05 eV lower."}}, "g0w0": {"method": "Our DFT code ran G₀W₀ from r²SCAN, without spin–orbit coupling, on the host's own cell, with a k-mesh of 4×2×2, and on the defect's closed shells, with the supercell's 60 sites and one k-point. A closed shell's quasiparticle gives the level with the atoms held, and our own code corrects that for the cell's size, taking its charge as a point. VASP's energy of the relaxation that follows is added where an electron leaves, and subtracted where one arrives. A level that takes several electrons at once is the mean of its steps. These levels weren't converged in the cell's size or checked against measurements, and a d or f level can depend strongly on the functional from which G₀W₀ starts.", "host's_gap_eV": 1.41, "levels": {"(+1/0)": {"r²SCAN+rVV10's_level_as_percent_of_HSE06's_gap": 29, "doubt": "Our DFT code warned of this quasiparticle, or it mixes several of r²SCAN's orbitals.", "G₀W₀'s_level_above_its_valence_band_eV": 0.55, "as_percent_of_its_gap": 39, "steps": [{"from_charge": 1, "to_charge": 0, "G₀W₀'s_level_with_the_atoms_held_eV": 0.77, "r²SCAN+rVV10's_relaxation_energy_eV": 0.23, "change_in_a_larger_supercell_eV": 0.01}]}}}}, "HSE06": {"method": {"name": "HSE06 supercell at one k-point, with the atoms relaxed from where r²SCAN+rVV10 left them after a search in PBEsol, and corrected for its size, with r²SCAN+rVV10's changes of energy in a larger supercell of 120 atoms at four k-points", "program": "Our DFT code, after the semilocal runs in VASP 6.6.1, with our own scripts for the search, the relaxations and the size correction", "known_error": "Levels of a 4f shell weren't checked against measurement. In r²SCAN, Eu's lay 1.1 and 2.9 eV nearer the valence band, in two crystals, than an empirical model of spectra puts them."}, "values": {"host_band_gap_eV": 1.44, "stable_charges": null, "transition_levels": [{"charges": "+1/0", "above_valence_band_eV": null, "below_conduction_band_eV": null}, {"charges": "0/-2", "above_valence_band_eV": null, "below_conduction_band_eV": null}]}}, "DD-RSH-CAM": {"method": {"name": "DD-RSH-CAM supercell at one k-point, with the atoms relaxed from where r²SCAN+rVV10 left them after a search in PBEsol, and corrected for its size, with r²SCAN+rVV10's changes of energy in a larger supercell of 120 atoms at four k-points", "program": "Our DFT code, after the semilocal runs in VASP 6.6.1, with our own scripts for the search, the relaxations and the size correction", "known_error": "Levels of a 4f shell weren't checked against measurement. In r²SCAN, Eu's lay 1.1 and 2.9 eV nearer the valence band, in two crystals, than an empirical model of spectra puts them."}, "values": {"host_band_gap_eV": 1.37, "stable_charges": null, "transition_levels": [{"charges": "+1/0", "above_valence_band_eV": null, "below_conduction_band_eV": null}, {"charges": "0/-2", "above_valence_band_eV": null, "below_conduction_band_eV": null}]}}}, "agreement": "This defect has settled charges or levels only in r²SCAN+rVV10, so no other functional confirms them.", "formation_energy_from_the_elements_in_mid_gap": {"about": "The guest comes from its element at 0 K, and any atom that it replaces returns to its own, so no compound limits their chemical potentials. The Fermi level is in the middle of HSE06's gap, and each method has its own lowest charge there. The elements have r²SCAN's structures and magnetic orders in each method, but for weak moments and moves worth under 0.05 eV, and any change that r²SCAN found in a larger supercell is added in each. Unless it's noted otherwise, the r²SCAN and rev-vdW-DF2 values are VASP's, shifted by our DFT code's difference from it on single points in r²SCAN. The HSE06 value comes from the same code and supercells as its levels, with no dispersion forces. The rev-vdW-DF2 value comes from single points in VASP on r²SCAN's structures and spins, at each charge within 0.5 eV of the lowest in r²SCAN. HSE06's and rev-vdW-DF2's formation energies haven't been checked against measurements. The charge in mid-gap is 0 in r²SCAN+rVV10, +1 in rev-vdW-DF2.", "r²SCAN+rVV10": {"program": "VASP, shifted towards our DFT code", "charge": 0, "energy_eV": -4.63}, "HSE06": {"no_value": "It isn't settled in this method."}, "rev-vdW-DF2": {"program": "VASP, shifted towards our DFT code", "charge": 1, "energy_eV": -3.85}, "agreement": {"on_the_sign": "they agree", "spread_eV": 0.78, "spread_as_percent_of_the_mean_size": 18}}, "explaining_quantities": {"about": "These are for the first supercell, and the charges that came out stable, except those whose energy is only an estimate. Each functional relaxes from the last one's structure, and stops once it's predicted to gain under 8 meV more (16 in r²SCAN, after its first step), so distances may be a few hundredths of an Å off its own minimum, or still the last one's. One k-point can split bonds that should be equal, by as much as 6% for a soft centre in a narrow gap, and so a splitting of that size doesn't show a real distortion. A guest's move off its site may be false too. Orbitals are Kohn–Sham ones at the supercell's one k-point, which misses the band edges, and count from that functional's own valence-band top with no correction for the cell's charge, so they aren't transition levels. The nearest atoms needn't all be bonded.", "host_band_edges_on_r²SCAN+rVV10's_structure_with_the_mean_potentials_aligned": {"r²SCAN+rVV10": {"valence_band_top_eV": 0.0, "conduction_band_bottom_eV": 1.09}, "HSE06": {"valence_band_top_eV": -0.21, "conduction_band_bottom_eV": 1.21}}, "host_static_permittivity_in_r²SCAN_principal_values": [12.8, 101.4, 108.6], "r²SCAN+rVV10": {"moments_and_shares": "within VASP's atomic spheres", "nearest_atoms_of_the_replaced_atom_Å": {"Se": [2.67, 2.68, 2.69, 3.2, 3.22, 3.25]}, "by_charge": {"+1": {"nearest_atoms_Å": {"Se": [2.88, 2.9, 2.91, 2.96, 2.98, 3.01, 3.33]}, "guest_off_its_site_Å": 0.4, "largest_move_of_a_host_atom_Å": 0.13, "the_cell's_moment_μB": 0, "highest_filled_orbital": {"eV": -0.13, "percent_on_the_guest": 5}, "lowest_empty_orbital": {"eV": 0.38, "percent_on_the_guest": 98}}, "0": {"nearest_atoms_Å": {"Se": [3.0, 3.0, 3.01, 3.04, 3.06, 3.06, 3.35]}, "guest_off_its_site_Å": 0.45, "largest_move_of_a_host_atom_Å": 0.14, "the_cell's_moment_μB": 1, "moment_on_the_guest_μB": 0.99, "highest_filled_orbital": {"eV": 0.56, "percent_on_the_guest": 98}, "lowest_empty_orbital": {"eV": 1.38, "percent_on_the_guest": 4}}, "-2": {"nearest_atoms_Å": {"Se": [2.92, 2.94, 2.95, 3.0, 3.01, 3.03, 3.35]}, "guest_off_its_site_Å": 0.52, "largest_move_of_a_host_atom_Å": 0.85, "the_cell's_moment_μB": 1, "moment_on_the_guest_μB": 1.0, "highest_filled_orbital": {"eV": 0.76, "percent_on_the_guest": 100}, "lowest_empty_orbital": {"eV": 1.38, "percent_on_the_guest": 3}}}}, "HSE06": {"moments_and_shares": "Hirshfeld's and Voronoi's, in our DFT code", "nearest_atoms_of_the_replaced_atom_Å": {"Se": [2.64, 2.66, 2.67, 3.21, 3.25, 3.26]}, "by_charge": {"+1": {"is_settled": false, "nearest_atoms_Å": {"Se": [2.98, 2.99, 3.0, 3.01, 3.01, 3.03, 3.29]}, "guest_off_its_site_Å": 0.53, "largest_move_of_a_host_atom_Å": 0.17, "the_cell's_moment_μB": 0, "moment_on_the_guest_μB": 1.02, "highest_filled_orbital": {"eV": -0.12, "percent_on_the_guest": 0}, "lowest_empty_orbital": {"eV": 0.13, "percent_on_the_guest": 1}}, "0": {"is_settled": false, "nearest_atoms_Å": {"Se": [2.97, 2.98, 3.0, 3.02, 3.03, 3.05, 3.37]}, "guest_off_its_site_Å": 0.47, "largest_move_of_a_host_atom_Å": 0.14, "the_cell's_moment_μB": 1, "moment_on_the_guest_μB": 1.02, "highest_filled_orbital": {"eV": -0.09, "percent_on_the_guest": 1}, "lowest_empty_orbital": {"eV": 1.8, "percent_on_the_guest": 0}}, "-2": {"is_settled": false, "nearest_atoms_Å": {"Se": [2.94, 2.95, 2.97, 2.99, 3.01, 3.02, 3.3]}, "guest_off_its_site_Å": 0.59, "largest_move_of_a_host_atom_Å": 1.08, "the_cell's_moment_μB": 1, "moment_on_the_guest_μB": 1.02, "highest_filled_orbital": {"eV": 0.29, "percent_on_the_guest": 1}, "lowest_empty_orbital": {"eV": 1.78, "percent_on_the_guest": 0}}}}, "DD-RSH-CAM": {"moments_and_shares": "Hirshfeld's and Voronoi's, in our DFT code", "nearest_atoms_of_the_replaced_atom_Å": {"Se": [2.66, 2.67, 2.68, 3.21, 3.25, 3.25]}, "by_charge": {"+1": {"is_settled": false, "nearest_atoms_Å": {"Se": [3.0, 3.01, 3.02, 3.02, 3.02, 3.03, 3.27]}, "guest_off_its_site_Å": 0.53, "largest_move_of_a_host_atom_Å": 0.15, "the_cell's_moment_μB": 0, "moment_on_the_guest_μB": 1.01, "highest_filled_orbital": {"eV": -0.13, "percent_on_the_guest": 0}, "lowest_empty_orbital": {"eV": 0.17, "percent_on_the_guest": 1}}, "0": {"is_settled": false, "nearest_atoms_Å": {"Se": [2.99, 3.0, 3.01, 3.03, 3.03, 3.04, 3.34]}, "guest_off_its_site_Å": 0.48, "largest_move_of_a_host_atom_Å": 0.13, "the_cell's_moment_μB": 1, "moment_on_the_guest_μB": 1.02, "highest_filled_orbital": {"eV": -0.09, "percent_on_the_guest": 1}, "lowest_empty_orbital": {"eV": 1.72, "percent_on_the_guest": 0}}, "-2": {"is_settled": false, "nearest_atoms_Å": {"Se": [2.94, 2.95, 2.99, 3.0, 3.0, 3.03, 3.26]}, "guest_off_its_site_Å": 0.62, "largest_move_of_a_host_atom_Å": 1.04, "the_cell's_moment_μB": 1, "moment_on_the_guest_μB": 1.02, "highest_filled_orbital": {"eV": 0.32, "percent_on_the_guest": 0}, "lowest_empty_orbital": {"eV": 1.7, "percent_on_the_guest": 0}}}}}, "structure": {"host": {"relaxed_in": "r²SCAN+rVV10", "relaxed_by": "our DFT code", "cell": {"a": 12.011, "b": 3.989, "c": 11.609}, "sites": [["Sb", "4c", 0.0304, 0.25, 0.171], ["Sb", "4c", 0.3552, 0.25, 0.9615], ["Se", "4c", 0.0531, 0.25, 0.6286], ["Se", "4c", 0.2104, 0.25, 0.3061], ["Se", "4c", 0.3721, 0.25, 0.5542]], "starting_structure": "a measured one from the Crystallography Open Database"}, "defect_in_r²SCAN+rVV10": {"supercell_vectors_Å": [[0.0, 0.0, -11.609], [0.0, -11.966, 0.0], [-12.011, 0.0, 0.0]], "the_16_nearest_atoms_from_the_guest_by_charge_Å": {"+1": [["Se", 1.49, 2.04, -1.38], ["Se", 1.48, -2.07, -1.4], ["Se", 2.54, 0.01, 1.41], ["Se", -0.62, -1.94, 2.15], ["Se", -0.61, 1.96, 2.17], ["Se", -1.42, 0.01, -2.65], ["Se", -3.33, 0.02, 0.16], ["Sb", 0.35, 4.05, -0.11], ["Sb", 0.34, -4.05, -0.14], ["Sb", 1.79, -1.97, 3.17], ["Sb", 1.8, 1.95, 3.19], ["Sb", -0.23, 2.06, -4.02], ["Sb", -0.22, -2.01, -4.06], ["Sb", -1.71, 0.03, 4.31], ["Sb", -4.22, -2.0, -1.65], ["Se", 2.51, -4.02, 1.46]], "0": [["Se", 1.58, 2.11, -1.43], ["Se", 1.58, -2.1, -1.45], ["Se", 2.64, 0.02, 1.45], ["Se", -0.57, -1.96, 2.25], ["Se", -0.56, 2.02, 2.23], ["Se", -1.44, 0.04, -2.7], ["Se", -3.34, 0.04, 0.16], ["Sb", 0.42, -4.01, -0.15], ["Sb", 0.43, 4.04, -0.13], ["Sb", 1.86, -1.94, 3.19], ["Sb", 1.87, 1.96, 3.2], ["Sb", -0.17, -1.97, -4.03], ["Sb", -0.18, 2.08, -4.0], ["Sb", -1.65, 0.05, 4.31], ["Sb", -4.17, -1.98, -1.65], ["Sb", -4.17, 2.07, -1.65]], "-2": [["Se", -0.55, -2.03, 2.03], ["Se", -0.53, 2.09, 2.01], ["Se", 2.66, 0.02, 1.28], ["Se", 1.66, 2.02, -1.47], ["Se", -1.51, 0.0, -2.6], ["Se", 1.66, -2.02, -1.54], ["Se", -3.35, 0.04, 0.09], ["Sb", 1.87, -1.96, 3.03], ["Sb", 0.41, -4.03, -0.32], ["Sb", 0.32, 1.55, -3.76], ["Sb", 1.88, 2.0, 3.03], ["Sb", 0.39, 4.11, -0.3], ["Sb", 0.28, -1.55, -3.87], ["Sb", -1.73, 0.06, 4.3], ["Sb", -4.15, -1.96, -1.76], ["Se", 0.84, 0.03, 4.86]]}}}, "notes": {"on all the methods": ["Charges from +1 to −3 were calculated, in a supercell of 60 atoms whose images lie 11.6 Å apart. There, at one mean-value k-point, away from Γ, VASP relaxed 79 defect structures with PBEsol, and then, with r²SCAN+rVV10, the best at each charge that the defect held. A relaxation stops, often at its first step in the second functional, once it is predicted to gain under 4 meV more in the first or 8 meV in the second (16 after its first step), and that gain is counted. One that runs out of steps may have up to 50 meV left. The size correction (after Kumagai and Oba) uses a static permittivity of 13 to 109 by axis. Of the structures in PBEsol, 32 began from random distortions on the reported site, at charges of +1, 0, −1 and −2, and one of these came to no usable end. Where PBEsol left other forms near the best there, the lowest few were relaxed in r²SCAN+rVV10 too. That stage found no clearly lower state that is counted. Each of two sites of Sb had its own search through the charges. The numbers here are for the site Sb1, on which the defect costs least in r²SCAN+rVV10, to within 0.05 eV, at a charge of 0.", "The levels on the other site are only for information, and are from r²SCAN+rVV10's energies in the first supercell, counted from HSE06's valence-band top. On Sb2 it costs 0.11 eV more in mid-gap, and has (+1/0) at 0.47 eV.", "Only the nearest neighbours are listed, so longer bonds may be left out.", "An element's sites are numbered in the order in which the structure lists them.", "Every value leaves out spin–orbit coupling, which in r²SCAN+rVV10 narrows the host's gap by 0.09 eV (8%).", "The host was relaxed with its symmetry kept. On a coarser k-mesh that both codes took, VASP's gap with the supercell's PAW files differs from our DFT code's in HSE06 by −0.030 eV (−2.1%), and in DD-RSH-CAM by −0.054 eV (−4.0%). The conduction-band bottom is set by our DFT code's gap, so depths below it from VASP's cells would change by as much against VASP's own.", "DD-RSH-CAM's share of exact exchange comes from the electronic permittivity in r²SCAN, and wasn't made self-consistent. Fitted to the screening in the random-phase approximation on r²SCAN's bands, its inverse range is 1.19 Å⁻¹.", "The search can still miss a lower structure. In 91 settled defects of a random sample, twelve further random starting structures at each charge that they held lowered the least energy at some Fermi level by over 0.1 eV in 11, in r²SCAN's first supercell. The median of those falls was 0.4 eV (17% of the gap), and the largest 1.9 eV. Counting unstable charges too, 27 of 424 states fell by over 0.1 eV. This record's values include no such further random structures.", "To scale any error here, 0.1 eV is 7.1% of this crystal's gap in HSE06. The tests and other runs of ours that the methods' notes cite mostly used earlier builds of the programs."], "on r²SCAN+rVV10": ["Aligned by the mean electrostatic potential, HSE06's valence-band top lies 0.21 eV below r²SCAN+rVV10's, and its conduction-band bottom 0.12 eV above r²SCAN+rVV10's, whose gap is 1.09 eV with the supercell's settings. Unless it is said below, a deep level stays put while those edges move, so its depth changes by that edge's shift.", "With r²SCAN+rVV10, VASP also relaxed the states that are stable or nearly so in a larger supercell, of 120 atoms whose images lie 16.7 Å apart, and corrected them likewise. That changed their energies by −0.03 eV at +1, −0.02 eV at 0, −0.05 eV at −1 and −0.07 eV at −2. In that cell they and the perfect crystal were last relaxed with four k-points in place of one, which by itself changed their energies by up to 0.01 eV, except that a state with a trapped or a widely spread carrier kept one, and takes that change from a state without it. The results include those changes, while the structures and the relaxation that follows a capture are the first cell's. Any other charge takes the change of the nearest one that was repeated. Counting from the valence-band top, the first cell alone gave (+1/0) at 0.40 eV; (0/−2) at 1.34 eV.", "The level (0/−2) takes more than one electron at once (negative U), and there the charge −1 lies 0.29 eV higher.", "At a charge of +1, it has 7 Se at 2.88 to 3.33 Å, where Sb had 6 Se at 2.67 to 3.23 Å, and lies 0.4 Å off the site. At a charge of 0, with one unpaired electron and 96% of the atoms' spin on one Ce, it has 7 Se at 3.00 to 3.35 Å, where Sb had 6 Se at 2.67 to 3.23 Å, and lies 0.4 Å off the site. At a charge of −2, with one unpaired electron and 96% of the atoms' spin on one Ce, it has 7 Se at 2.92 to 3.35 Å, where Sb had 6 Se at 2.67 to 3.23 Å, and lies 0.5 Å off the site, and 2 Sb atoms have moved 0.7 to 0.8 Å towards the defect's site.", "At a charge of +1 the defect can capture an electron from the conduction-band bottom, which frees 1.00 eV. The atoms then move, by 2.4 amu^½ Å in mass-weighted distance, and give 0.24 eV to phonons, so the emission peaks at 0.76 eV. Of that relaxation, 0.09 eV is the correction for the cell's size, mostly for the ions' polarisation beyond it. The motion and its forces are only those within the cell. By the forces that set off that motion, the phonons' mean energy is 20 meV, and so the Huang–Rhys factor is 12. That makes the band 0.16 eV wide at half its height in the cold, and 0.27 eV at 300 K. The two states' parabolas cross 0.62 eV up, which is the classical barrier to capture without light. Any error in HSE06's gap passes into these energies. Stiff modes rule the phonons' mean energy, so the Huang–Rhys factor is a lower bound. This isn't the light of a transition within Ce's own d or f shells, which wasn't calculated. In our tests of an earlier version of this method in GaN, emission peaks were 0.15 to 0.9 eV too low, or 4 to 26% of its gap.", "Where Ce has a partly filled d or f shell, its levels are less sure, since r²SCAN misplaces such a shell. Spin–orbit coupling is left out, though it is strong in the f shell of Ce. That near the conduction-band bottom, and at so high a charge, (0/−2) may not lie in the gap at all, given the error of the correction for the cell's size.", "The level (0/−2) lies inside r²SCAN's own conduction band, and would leave the gap if it moved with that edge to HSE06's. By this method, the last two electrons at a charge of −2 leave the spin as it was, and this Ce's bonds about as long. So they may be a pair that the perfect crystal would trap too, which wasn't calculated, and that charge may not be the defect's own.", "The formation energies count from the elements at 0 K, and not from a real growth, since a compound that limits that is held out so that predictions can be checked on it. So they don't tell how readily the defect forms, and may be below zero."], "on HSE06": ["Our DFT code then relaxed the perfect cell and four of the defect's structures in HSE06, on the same lattice but without dispersion forces. The perfect cell's atoms moved by up to 0.03 Å, which gained 0.14 eV, and the defect's structures were given the same moves beforehand. The valence-band top and the gap of 1.44 eV are HSE06's by our DFT code for the crystal's own cell, whose atoms were relaxed likewise, but on a k-mesh and with its symmetry kept. That widened the gap by 0.03 eV.", "A carrier is widely spread in the hybrid. In so small a cell such a hole's exchange with itself and the size correction tend to make its level too deep, and it may really be shallow. The levels beside a charge of +1 aren't settled.", "At each structure's end our DFT code searched for a lower electronic state, with the net spin free. The atoms were held in that search, so it can miss a state that is lower only once they have moved. At a charge of +1 the state that counts is that search's, with opposed moments and no net spin, and lies 0.36 eV below the state with no net spin from which the search began, which is part of its gain on relaxing.", "With r²SCAN+rVV10, VASP also relaxed the states that are stable or nearly so in a larger supercell, of 120 atoms whose images lie 16.7 Å apart, and corrected them likewise. That changed their energies by −0.03 eV at +1, −0.02 eV at 0, −0.05 eV at −1 and −0.07 eV at −2. In that cell they and the perfect crystal were last relaxed with four k-points in place of one, which by itself changed their energies by up to 0.01 eV, except that a state with a trapped or a widely spread carrier kept one, and takes that change from a state without it. HSE06 wasn't run in that cell, and its energies at those charges are given the same changes. Any other charge takes the change of the nearest one that was repeated.", "As the Fermi level rises through the gap, the defect's charge seems to go from +1 to 0, then −2. (+1/0) isn't settled, and came out 0.04 eV above the valence-band top and 1.41 eV below the conduction-band bottom. (0/−2) isn't settled: at a charge of −1, a further hole may well be held like the one before it, but this method can't show by how much. Whatever that state's energy, the charges 0 and −2 cross 1.40 eV above the valence-band top and 0.04 eV below the conduction-band bottom. The charge of 0 may not be stable at all, since the state at a charge of −1 may lie lower.", "Counting from the valence-band top, the study from r²SCAN+rVV10's energies, in HSE06's gap of 1.41 eV on r²SCAN's structure, has (+1/0) at 0.42 eV; (0/−2) at 1.32 eV.", "At a charge of +1, it has 7 Se at 2.98 to 3.29 Å, where Sb had 3 Se at 2.64 to 2.67 Å, and lies 0.5 Å off the site. At a charge of 0, with one unpaired electron and 98% of the atoms' spin on one Ce, it has 7 Se at 2.97 to 3.37 Å, where Sb had 4 Se at 2.64 to 3.23 Å, and lies 0.5 Å off the site. At a charge of −2, with one unpaired electron and 98% of the atoms' spin on one Ce, it has 7 Se at 2.94 to 3.30 Å, where Sb had 3 Se at 2.64 to 2.67 Å, and lies 0.6 Å off the site, and 2 Sb atoms have moved 1.0 to 1.1 Å towards the defect's site.", "In HSE06 some of the charge is in a band at a charge of −1, so that state is left out.", "The defect's own relaxation in HSE06 gained 0.40 eV at +1, 0.02 eV at 0 and 0.12 eV at −2. At a charge of +1 a carrier has a wide orbital, which in so small a cell gains up to 0.08 eV too much by exchange with itself, so it may be bound that much less.", "Where Ce has a partly filled d or f shell, its levels are less sure, since its starting structures and spins come from semilocal functionals, and a hybrid too can misplace such a shell. Spin–orbit coupling is left out, though it is strong in the f shell of Ce.", "These further numbers aren't settled. A state at a charge of −1 isn't counted, since some of the charge is in a band. If it is counted, then by HSE06's own states, at +1, 0, −1 and −2, the metastable (−1/−2) lies 0.21 eV below the conduction-band bottom. The energy of so spread an electron depends on the cell. At its one k-point, the perfect crystal's lowest empty level lies 0.33 eV above the conduction-band bottom, and the electron gains up to 0.08 eV by exchange with itself."], "on DD-RSH-CAM": ["Our DFT code then relaxed the perfect cell and four of the defect's structures in DD-RSH-CAM, on the same lattice but without dispersion forces. The perfect cell's atoms moved by up to 0.03 Å, which gained 0.07 eV, and the defect's structures were given the same moves beforehand. The valence-band top and the gap of 1.37 eV are DD-RSH-CAM's by our DFT code for the crystal's own cell, whose atoms were relaxed likewise, but on a k-mesh and with its symmetry kept. That widened the gap by 0.02 eV. DD-RSH-CAM's share of exact exchange falls from 100% at short range to 7% at long range, which is the inverse of the crystal's electronic permittivity, and is half way between at 0.4 Å.", "A carrier is widely spread in the hybrid. In so small a cell such a hole's exchange with itself and the size correction tend to make its level too deep, and it may really be shallow. The levels beside a charge of +1 aren't settled.", "At each structure's end our DFT code searched for a lower electronic state, with the net spin free. The atoms were held in that search, so it can miss a state that is lower only once they have moved. At a charge of +1 the state that counts is that search's, with opposed moments and no net spin, and lies 0.66 eV below the state with no net spin from which the search began, which is part of its gain on relaxing.", "With r²SCAN+rVV10, VASP also relaxed the states that are stable or nearly so in a larger supercell, of 120 atoms whose images lie 16.7 Å apart, and corrected them likewise. That changed their energies by −0.03 eV at +1, −0.02 eV at 0, −0.05 eV at −1 and −0.07 eV at −2. In that cell they and the perfect crystal were last relaxed with four k-points in place of one, which by itself changed their energies by up to 0.01 eV, except that a state with a trapped or a widely spread carrier kept one, and takes that change from a state without it. DD-RSH-CAM wasn't run in that cell, and its energies at those charges are given the same changes. Any other charge takes the change of the nearest one that was repeated.", "As the Fermi level rises through the gap, the defect's charge seems to go from +1 to 0, then −2. (+1/0) isn't settled, and came out 0.06 eV above the valence-band top and 1.31 eV below the conduction-band bottom. (0/−2) isn't settled: at a charge of −1, a further hole may well be held like the one before it, but this method can't show by how much. Whatever that state's energy, the charges 0 and −2 cross 1.35 eV above the valence-band top and 0.02 eV below the conduction-band bottom. The charge of 0 may not be stable at all, since the state at a charge of −1 may lie lower.", "Counting from the valence-band top, the study from r²SCAN+rVV10's energies, in HSE06's gap of 1.4 eV, has (+1/0) at 0.42 eV; (0/−2) at 1.32 eV. That puts (+1/0) 1.00 eV and (0/−2) 0.09 eV below HSE06's conduction-band bottom.", "At a charge of +1, it has 7 Se at 3.00 to 3.27 Å, where Sb had 5 Se at 2.65 to 3.23 Å, and lies 0.5 Å off the site. At a charge of 0, with one unpaired electron and 99% of the atoms' spin on one Ce, it has 7 Se at 2.99 to 3.34 Å, where Sb had 5 Se at 2.65 to 3.23 Å, and lies 0.5 Å off the site. At a charge of −2, with one unpaired electron and 99% of the atoms' spin on one Ce, it has 7 Se at 2.94 to 3.26 Å, where Sb had 5 Se at 2.65 to 3.23 Å, and lies 0.6 Å off the site, and 2 Sb atoms have moved 0.9 to 1.0 Å towards the defect's site.", "In DD-RSH-CAM some of the charge is in a band at a charge of −1, so that state is left out.", "The defect's own relaxation in DD-RSH-CAM gained 0.73 eV at +1, 0.02 eV at 0 and 0.09 eV at −2. At a charge of +1 a carrier has a wide orbital, which in so small a cell gains up to 0.11 eV too much by exchange with itself, so it may be bound that much less.", "Where Ce has a partly filled d or f shell, its levels are less sure, since its starting structures and spins come from semilocal functionals, and a hybrid too can misplace such a shell. Spin–orbit coupling is left out, though it is strong in the f shell of Ce.", "These further numbers aren't settled. A state at a charge of −1 isn't counted, since some of the charge is in a band. If it is counted, then by DD-RSH-CAM's own states, at +1, 0, −1 and −2, the metastable (−1/−2) lies 0.15 eV below the conduction-band bottom. The energy of so spread an electron depends on the cell. At its one k-point, the perfect crystal's lowest empty level lies 0.33 eV above the conduction-band bottom, and the electron gains up to 0.11 eV by exchange with itself."]}, "run_times": ["HSE06 single point, with a search for lower states, in our DFT code (60 atoms): 223 s on 8 vCPUs (AMD EPYC).", "HSE06 relaxation, with a search for lower states, in our DFT code (60 atoms): 258 s on 8 vCPUs (AMD EPYC).", "HSE06 band edges of the host in our DFT code (20 atoms): 21 s on 16 vCPUs (AMD EPYC).", "HSE06 relaxation of the host's own cell in our DFT code (20 atoms): 90 s on 8 vCPUs (AMD EPYC).", "HSE06 band edges of the host in our DFT code (20 atoms): 42 s on 8 vCPUs (Intel Xeon).", "HSE06 relaxation, with a search for lower states, in our DFT code, 5 runs (60 atoms): 15 to 50 s each on one H100.", "DD-RSH-CAM single point, with a search for lower states, in our DFT code (60 atoms): 271 s on 8 vCPUs (AMD EPYC).", "DD-RSH-CAM relaxation, with a search for lower states, in our DFT code (60 atoms): 269 s on 8 vCPUs (AMD EPYC).", "DD-RSH-CAM band edges of the host in our DFT code (20 atoms): 33 s on 16 vCPUs (AMD EPYC).", "DD-RSH-CAM relaxation of the host's own cell in our DFT code (20 atoms): 147 s on 8 vCPUs (AMD EPYC).", "DD-RSH-CAM band edges of the host in our DFT code (20 atoms): 92 s on 8 vCPUs (AMD EPYC).", "DD-RSH-CAM relaxation, with a search for lower states, in our DFT code, 5 runs (60 atoms): 17 to 98 s each on one H100.", "HSE06 single point of a reference in our DFT code, 2 runs (1 to 2 atoms): 15 to 18 s each on 8 vCPUs (AMD EPYC).", "r²SCAN+rVV10 single point, with a search for lower states, in our DFT code, 4 runs (60 atoms): 104 to 260 s each on 8 vCPUs (AMD EPYC 9755, Intel Xeon).", "r²SCAN+rVV10 single point of a reference in our DFT code, 2 runs (1 to 2 atoms): 4 to 10 s each on 8 vCPUs (AMD EPYC).", "G₀W₀ of the host in our DFT code (20 atoms): 87 s on 16 vCPUs (Intel Xeon).", "G₀W₀ of a doped supercell in our DFT code (60 atoms): 108 s on 16 vCPUs (Intel Xeon)."]}